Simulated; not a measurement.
{"formula": "Y8CAs3S3", "space_group": "R-3m", "property": "electric field gradients and quadrupole couplings", "method": {"name": "r²SCAN", "program": "dft", "known_error": "In our tests on 74 crystals, 83 quadrupole couplings of various elements lay typically 10% from the measured ones, and within 25% four times in five, though small ones can be far off."}, "notes": ["The gradients are for atoms at rest. Vzz is the tensor's principal value of largest size. A coupling is the size of eQVzz/h, for the isotope's tabulated quadrupole moment Q (Stone, IAEA, INDC(NDS)-0833, 2021). A site's number counts its element's sites in the structure's order."], "caution": "Some of these results are doubtful; see the notes after them.", "values": {"sites": {"Y1": {"Vzz_1e21_V_per_m2": 0.42, "asymmetry": 0.0}, "Y2": {"Vzz_1e21_V_per_m2": 0.7, "asymmetry": 0.81}, "C": {"Vzz_1e21_V_per_m2": -0.21, "asymmetry": 0.0}, "As": {"Vzz_1e21_V_per_m2": -2.29, "asymmetry": 0.24, "Vzz_axis": "at 47° to its shortest bond (to Y)", "isotope": "75As", "quadrupole_coupling_size_MHz": 17.2, "highest_NQR_line_MHz": 8.69}, "S": {"Vzz_1e21_V_per_m2": -1.1, "asymmetry": 0.24, "isotope": "33S", "quadrupole_coupling_size_MHz": 1.85, "highest_NQR_line_MHz": 0.934}}}, "structure": {"cell": {"a": 7.921, "c": 19.541}, "sites": [["Y", "6c", 0, 0, 0.2504], ["Y", "18h", 0.153, 0.847, 0.0756], ["C", "3a", 0, 0, 0], ["As", "9d", 0.5, 0, 0.5], ["S", "9e", 0.5, 0, 0]], "relaxed_in": "r²SCAN", "starting_structure": "a calculated one from the Alexandria database"}, "ground_state": {"method": "r²SCAN", "program": "dft", "energy_above_hull_meV_per_atom": 64, "magnetic_order": "none"}, "notes_on_the_results": {"notes": ["By Löwdin's projections, As's p orbital along the axis of Vzz holds 1.35 electrons, and the two across it 1.36 each on average. These counts move charge from anions to cations, so they compare only between sites with like neighbours, and to about 0.03 electron. In our tests an imbalance of under 0.2 electron followed the gradient poorly.", "At Y1, Y2, C and S, a coarser mesh of k-points may change the gradient by up to a quarter, or by 0.04 × 10²¹ V/m² where it is small.", "Where the asymmetry is near 1, Vzz's sign and axis say little."]}, "run_times": {"this_property": ["r²SCAN single point with electric field gradients, 2 runs (15 atoms): 8 s (320 k-points) and 13 s (8×8×8 k-mesh) on 16 vCPUs (AMD EPYC).", "r²SCAN single point (15 atoms, 320 k-points): 13 s on 16 vCPUs (AMD EPYC).", "Together these used 9.1 vCPU-minutes."]}}